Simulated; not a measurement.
{"formula": "CaIrO3", "space_group": "Cmcm", "property": "relaxed structure and ground state", "method": {"name": "revPBE+D3", "program": "dft", "in_general": "The crystal is relaxed with density functional theory in a plane-wave PAW code, using revPBE+D3, with spin. That is revPBE, a GGA functional, with the D3(BJ) correction for dispersion forces. DFT starts from a learned potential's guess (PET-MAD or PET-OMat) where that lies near the starting structure, and from the starting structure too where the guess goes far. A few collinear magnetic orders are tried wherever a moment survives, and the relaxation keeps the starting symmetry unless such an order lowers it. All this is at 0 K, for perfectly ordered crystals, without zero-point energy, spin–orbit coupling or a Hubbard U.", "caveats": ["The ground state's runs didn't search the filling of the open d or f shell, so a state of lower energy, perhaps with a gap, may have been missed."]}, "values": {"volume_Å3_per_atom": 11.32, "density_g_per_cm3": 8.22, "formation_energy_eV_per_atom": -1.655, "band_gap_eV": 0.0, "magnetic_order": "antiferromagnetic", "net_spin_moment_μB_per_formula_unit": 0.0, "largest_atomic_spin_moment_μB": 0.33}, "structure": {"cell": {"a": 3.183, "b": 9.742, "c": 7.302}, "sites": [["Ca", "4c", 0, 0.2481, 0.25], ["Ir", "4a", 0, 0, 0], ["O", "4c", 0, 0.9219, 0.25], ["O", "8f", 0, 0.3732, 0.5505]], "relaxed_in": "revPBE+D3", "starting_structure": "a measured one from the Crystallography Open Database", "before_relaxation": {"space_group": "Cmcm", "cell": {"a": 3.136, "b": 9.884, "c": 7.299}, "sites": [["Ca", "4c", 0, 0.2504, 0.25], ["Ir", "4a", 0, 0, 0], ["O", "4c", 0, 0.925, 0.25], ["O", "8f", 0, 0.3728, 0.5504]]}}, "measured": ["Measured at 293 K: a = 3.136 Å, b = 9.884 Å and c = 7.299 Å (Martin et al., American Mineralogist, 2007; COD 9010357). The relaxed volume is 0.1% larger. In the measured cell, the relaxed fractional coordinates put every atom within 0.04 Å of its measured place."], "notes_on_the_results": {"notes": ["Relaxed CaIrO₃: space group Cmcm, 10 atoms in the primitive cell, 11.32 Å³ per atom, 8.22 g/cm³", "Neighbours: Ca has 8 O (2 at 2.32, 4 at 2.46 and 2 at 2.51 Å) [1 more O at 3.18 Å]. Ir has 6 O (2 at 1.98 and 4 at 2.05 Å) [IrO₆ octahedron, angles 78 to 102°]. O1 has 2 Ir at 1.98 Å (135° apart) and 2 Ca at 2.32 Å. O2 has 2 Ir at 2.05 Å (102° apart) and 3 Ca (2 at 2.46 and 1 at 2.51 Å). The shortest Ca–Ir distance is 3.03 Å, Ca–Ca 3.18 Å and Ir–Ir 3.18 Å.", "Formation energy: −1.655 eV per atom, from fcc Ca (space group Fm-3m), fcc Ir (space group Fm-3m) and O₂ molecules.", "Magnetism: antiferromagnetic, with no net moment. Spins are parallel out to 3.18 Å, and opposed in half of the Ir–Ir pairs at 3.65 Å and in half at 4.84 Å. The spins form (001) layers 3.7 Å apart, two up and two down. The moments within atomic spheres, whose radii are about 0.4 of each atom's shortest bond and so grow with it, are Ir ±0.33; O1 ±0.11 and 0.00; O2 ±0.07 μB.", "This is the lowest state found from ten collinear starts. On the structure relaxed from parallel spins, rougher runs with fewer k-points give the states these energies in meV per Ir, by the share of Ir–Ir pairs that are opposed: half at 3.65 Å and all at 5.12 Å, −8.2; this order (half at 3.65 Å and none at 5.12 Å), −5.1; all at 3.65 Å and none at 5.12 Å, −2.8; none at 3.65 Å and all at 5.12 Å, −0.1; parallel, 0. With each relaxed and with the full k-points, this state lies 9.3 meV per Ir below parallel spins. The order that is lowest in the list ends 0.2 meV per Ir above this one. The list leaves out further states, from +5.5 up.", "Band gap (revPBE+D3): none, so it is a metal. The density of states at the Fermi level, averaged over about 0.1 eV, is 0.37 per eV per atom."]}, "run_times": {"this_calculation": ["revPBE+D3 single point, 17 runs: from 5 s (10 atoms, 162 k-points, light settings) to 22 s (20 atoms, 96 k-points, spin-polarised, light settings) on 4 vCPUs (AMD EPYC), summing to 3.1 min.", "revPBE+D3 single point, 3 runs (spin-polarised): from 10 s (10 atoms, 768 k-points) to 21 s (20 atoms, 384 k-points) on 16 vCPUs (AMD EPYC), summing to 50 s.", "revPBE+D3 relaxation, 6 runs: from 13 s (10 atoms, 768 k-points, 5 steps) to 24 s (10 atoms, 324 k-points, spin-polarised, 5 steps) on 16 vCPUs (AMD EPYC), summing to 1.9 min.", "revPBE+D3 relaxation (10 atoms, 324 k-points, 6 steps): 13 s on 4 vCPUs (AMD EPYC).", "revPBE+D3 single point with band energies (20 atoms, 384 k-points, bands at 188 k-points, spin-polarised): 45 s on 16 vCPUs (AMD EPYC).", "s-dftd3, D3 dispersion energies at several volumes (10 atoms): 1 s on 4 vCPUs (Intel Xeon).", "Together these used 69 vCPU-minutes."]}}